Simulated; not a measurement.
{"property": "capture of carriers at a defect's level", "host": "rock-salt MgO", "formula": "MgO", "space_group": "Fm-3m", "defect": "Pd on a site of Mg", "symbol": "Pd_Mg", "level": "(-1/-2)", "series": ["Capture at the levels of Pd_Mg in rock-salt MgO", "Capture at the (-1/-2) level of Pd_Mg in rock-salt MgO, alone and with a neighbouring defect", "Capture at the (-1/-2) level of defects on a site of Mg in rock-salt MgO", "Capture at the (-1/-2) level of Pd on a cation's site, in several hosts"], "method": "Every value is calculated by DFT, and not measured, in our plane-wave PAW DFT code. Each is under its method's name: the screened hybrid HSE06; DD-r²SCAN, which is r²SCAN with a share of 1/ε∞ = 0.333 of unscreened exact exchange; the middle-range hybrid HISS; or plain r²SCAN, whose gap is too narrow. The cell has 160 sites, on r²SCAN's lattice, with one mean-value k-point and smooth cutoffs centred on 510 eV (HSE06 and HISS) and 540 eV (DD-r²SCAN and r²SCAN). Each charge's start came from a search of many sites, shapes and spins in r²SCAN and HSE06. HSE06 relaxed those starts. To find two states that a downhill path joins, one charge's structure is then given the other charge and relaxed. Each method relaxed both states at those spins, and followed each along the line through the minima, with closed shells kept unpolarised. Lower electronic states were searched for at both minima's structures, and not at the other points. The points take a looser SCF tolerance than the default, which moved a test's energy by under 0.2 meV. Where the carrier leaves its orbital on the defect, the difference of the two curves is extended as a straight line. Levels have Kumagai and Oba's correction (Phys. Rev. B 89, 195205), and count from that method's own band edges. The ions beyond the cell are added, as a second vibration that a point charge displaces, to the relaxation energies, Huang–Rhys factors, light, barriers and cross-sections. Cross-sections follow Alkauskas, Yan and Van de Walle (Phys. Rev. B 90, 075202), on each method's anharmonic curves. All take HSE06's electron–phonon coupling with the bands within 26 meV of the edge, uncorrected for the cell's charge, and a point charge's Sommerfeld factor at HSE06's harmonic mean mass. That analysis is by our own code. There is no spin–orbit coupling, dispersion term, vibrational entropy or narrowing of the gap by vibrations.", "lab_check": {"result": "This kind missed most of the marks that were set before it was compared with measurements. Only its levels passed. The figures are HSE06's, mostly for Si, Ge and GaN, and no gate oxide or silicon nitride was checked.", "levels": "Passed in HSE06 and DD-r²SCAN, and missed in the other two. 55 of 57 were found, and missed by 0.13 eV on average (10% of the gap), and by up to 0.67. DD-r²SCAN's missed by 0.13, HISS's by 0.18 and r²SCAN's by 0.28. Differences within a host missed by 0.14 eV, which is 90% of their mean size, though those over 0.2 eV had the right sign in 93% of pairs. The only three in oxides (Ga₂O₃ and ZnO) were all about 0.4 eV too shallow (34 to 71% of their depth). HSE06's gaps of GaN and AlN are 8% too narrow, and the other hybrids' 5 to 16% too wide. Oxides' gaps may be further off.", "relaxation_energies": "Missed. 20 were too large by 0.17 eV on average (53% of the measured mean), as an offset and not a factor, and the other hybrids' were larger still. In GaN about 0.07 eV of that comes from how the measured ones are defined. Changes within a host were good to 28%, and those over 0.1 eV had the right sign in 96% of pairs. Ten phonon energies were 37% too low, largely as they leave out the ions beyond the cell.", "light": "Missed. All 16 energies were too low, by 0.45 eV on average (17%; DD-r²SCAN's missed by 12% and HISS's by 11%) and by up to 1.3 in ZnO, though changes over 0.2 eV within a host all had the right sign. Ten widths in GaN were within 11% on average, but their order was unreliable.", "cross_sections": "Missed badly. 30 of 44 got a value. The 16 that release under three times their relaxation energy were off by a median factor of 10, and by up to 10⁵. The other 14 were off by a median factor of about 6,000, and by up to 10¹⁰ or more, nearly all too low, as were all 7 at attractive centres.", "barriers": "Missed. The cross-sections' own had a value for only 11, which missed by 0.02 eV on average, or as much as their size. Of the 16 classical barriers on the curves, 8 were under 0.1 eV, and the rest were 0.12 to 2.3 eV. So a high barrier or a small cross-section here doesn't show that the real capture is slow."}, "known_error": "A random sample, of 69 levels of 25 defects, was repeated in HSE06 in a cell about twice as large, at one k-point. In gaps over 2 eV the levels moved by 0.3% of the gap on average, the relaxation energies by 1.5% of their mean and the barriers by 5% of theirs. In narrower gaps those were 1.3%, 7% and 27%, the last mostly in a few cases. Cross-sections typically moved under twofold, but at worst by over 10⁵ (in Ge). By the later, fuller set of those repeats, about one in nine distances between the minima, and one in seven Huang–Rhys factors, moved by 10% or more. Searching 26 crossings in all coordinates changed their barriers by about 20% of their mean, and lowered 5 by over 0.1 eV. In a small cell, VASP's HSE06 repeated 172 sums of the two relaxation energies to 0.3% of their mean in the wider gaps, and to 0.5% in the narrower. In one more it ended in another electronic state, and was 55% higher. A barrier that rests on an extended curve is rough. Searching 47 defects again, with three times the random moves, found a state that was over 0.1 eV lower at 5 of their 154 stable charges (3%), all in oxides.", "definitions": "Q is the mass-weighted distance along the straight line from the higher charge's minimum (x = 0) to the lower's (x = 1). A charge's relaxation energy is its energy at the other's structure above its own minimum. Its phonon energy is from the cell's curvature along Q about that minimum, and its Huang–Rhys factor counts the phonons in its relaxation. A barrier on the curves is the least classical energy at which the two states meet, with the carrier at its band's edge. Tunnelling or a crossing off the line can make a real activation energy far lower, and a repulsive centre's field adds to it. Marcus's is (released − λ)²/4λ, for the mean relaxation energy λ, where the two are within twofold. A capture is inverted if it releases more than the final charge's relaxation energy. Light's energies are vertical ones, between the level and that band's edge. They're given where they lie in the gap and both charges keep the carrier on the defect, and don't show that it glows. A width is at half height, for a Gaussian. It takes one vibration along the line for all those in the cell, and so is narrower than they would give wherever soft and stiff ones both take part. A cross-section is for direct capture by many phonons alone, into one final structure, and is the coefficient over √(3kT/m), with the density-of-states mass. It leaves out capture through excited or hydrogen-like states, other vibrations, Auger capture and light, so a real one can be far larger. The carrier is taken to be in its band, though many oxides trap holes by themselves. A host's atom between the sites, with an empty site beside it, has sometimes just swung aside by about 1 Å, with its bonds whole. A small v is a vacancy.", "band_gap_eV": {"HSE06": 6.54, "DD-r²SCAN": 8.62, "HISS": 7.81, "r²SCAN": 5.69}, "level_above_valence_band_eV": {"HSE06": 5.82, "DD-r²SCAN": 7.18, "HISS": 6.72, "r²SCAN": 5.07}, "distance_between_the_minima_u½Å": {"HSE06": 2.99, "DD-r²SCAN": 3.02, "HISS": 2.6, "r²SCAN": 3.55}, "longest_move_of_an_atom_Å": {"HSE06": 0.24, "DD-r²SCAN": 0.24, "HISS": 0.19, "r²SCAN": 0.3}, "part_of_each_relaxation_energy_from_ions_beyond_the_cell_eV": 0.42, "states": [{"charge": -1, "net_spin_μB": 1, "structure_in_HSE06": "One Pd lies on a 6-fold site of Mg, with 6 O at 2.24 to 2.38 Å.", "relaxation_energy_eV": {"HSE06": 1.46, "DD-r²SCAN": 1.54, "HISS": 1.5, "r²SCAN": 1.48}, "phonon_energy_meV": {"HSE06": 33, "DD-r²SCAN": 33, "HISS": 38, "r²SCAN": 28}, "Huang_Rhys_factor": {"HSE06": 37.0, "DD-r²SCAN": 38.0, "HISS": 33.0, "r²SCAN": 43.0}}, {"charge": -2, "net_spin_μB": 0, "structure_in_HSE06": "One Pd lies on a 6-fold site of Mg, with 6 O at 2.19 to 2.56 Å and 4 Mg at 2.74 Å.", "relaxation_energy_eV": {"HSE06": 1.36, "DD-r²SCAN": 1.44, "HISS": 1.44, "r²SCAN": 1.3}, "phonon_energy_meV": {"HSE06": 31, "DD-r²SCAN": 32, "HISS": 36, "r²SCAN": 27}, "Huang_Rhys_factor": {"HSE06": 35.0, "DD-r²SCAN": 37.0, "HISS": 33.0, "r²SCAN": 38.0}}], "electron_capture": {"reaction": "Pd_Mg(-1) + e⁻ → Pd_Mg(-2)", "centre": "repulsive", "energy_released_eV": {"HSE06": 0.71, "DD-r²SCAN": 1.44, "HISS": 1.09, "r²SCAN": 0.63}, "barrier_on_the_curves_eV": {"HSE06": 0.09, "DD-r²SCAN": 0.0, "HISS": 0.02}, "Marcus's_barrier_eV": {"HSE06": 0.09, "DD-r²SCAN": 0.0, "HISS": 0.02, "r²SCAN": 0.11}, "absorbed_light_that_frees_the_carrier_eV": {"HSE06": 2.18, "DD-r²SCAN": 2.99, "HISS": 2.6, "r²SCAN": 2.11}, "doubts_on_the_cross_section": "With the coupling at Pd_Mg(-1) instead, HSE06 gives 1.7e-20 cm².", "direct_multiphonon_cross_section_at_300_K_cm²": {"HSE06": 8.5e-19, "DD-r²SCAN": 1.9e-17, "HISS": 6e-18, "r²SCAN": 5.7e-19}, "its_range_among_the_hybrids_in_decades": 1.3, "in_HSE06": {"coupling_eV_per_u½Å": 0.013, "coupling_taken_at": "Pd_Mg(-2)", "Sommerfeld_factor_at_300_K": 0.011, "coefficient_at_300_K_cm³_per_s": 1.7e-11, "cross_section_cm²": {"150 K": 1e-19, "450 K": 2.5e-18}, "its_activation_energy_near_300_K_eV": 0.07}}, "hole_capture": {"reaction": "Pd_Mg(-2) + h⁺ → Pd_Mg(-1)", "centre": "attractive", "energy_released_eV": {"HSE06": 5.82, "DD-r²SCAN": 7.18, "HISS": 6.72, "r²SCAN": 5.07}, "barrier_rests_on_an_extended_curve_in": "HISS", "barrier_on_the_curves_eV": {"HSE06": "over 2.5", "DD-r²SCAN": "over 2.5", "HISS": "over 2.5", "r²SCAN": "over 2.5"}, "Marcus's_barrier_eV": {"HSE06": "over 2.5", "DD-r²SCAN": "over 2.5", "HISS": "over 2.5", "r²SCAN": 2.42}, "emitted_light_eV": {"HSE06": 4.36, "DD-r²SCAN": 5.64, "HISS": 5.21, "r²SCAN": 3.58}, "its_width_at_0_K_eV": {"HSE06": 0.61, "DD-r²SCAN": 0.63, "HISS": 0.64, "r²SCAN": 0.6}, "absorbed_light_that_frees_the_carrier_eV": {"DD-r²SCAN": 8.62}, "doubts_on_the_cross_section": "In HSE06 the capture releases over three times its relaxation energy, where one vibration gives far too little, and other routes usually take over. An attractive centre often captures much faster through its hydrogen-like states.", "direct_multiphonon_cross_section_at_300_K_cm²": {"HSE06": "under 1e-24", "DD-r²SCAN": "under 1e-24", "HISS": "under 1e-24", "r²SCAN": "under 1e-24"}, "in_HSE06": {"coupling_eV_per_u½Å": 0.022, "coupling_taken_at": "Pd_Mg(-1)", "Sommerfeld_factor_at_300_K": 31.0}}, "agreement_between_methods": {"the_level_lies": {"in the gap's upper half": "HSE06, DD-r²SCAN, HISS and r²SCAN"}, "the_lower_barrier_on_the_curves_is": {"the electron's": "HSE06, DD-r²SCAN, HISS and r²SCAN"}, "the_electron's_capture_is": {"not inverted": "HSE06, HISS and r²SCAN", "inverted": "DD-r²SCAN"}, "the_hole's_capture_is": {"inverted": "HSE06, DD-r²SCAN, HISS and r²SCAN"}, "range_of_λ_among_the_hybrids_as_percent_of_its_mean": 5}, "atoms_in_HSE06": {"orbital_that_takes_the_carrier": "By Löwdin's projections at x = 0.5 and one k-point, which can make like atoms differ, it has 77% on Pd1 (mostly d) and 6% on O2 (mostly p), and 0% on the half of the atoms that is furthest from the defect.", "bonds_and_near_distances_that_change_most_Å_from_-1_to_-2": ["O1–Pd1 2.244 → 2.557", "O3–Pd1 2.249 → 2.391", "O4–Pd1 2.249 → 2.387", "O2–Mg1 1.987 → 1.880", "Mg3–O4 1.985 → 1.909", "Mg2–O3 1.985 → 1.910"], "columns": "atom | place at x = 0, in Å from the defect's middle | move to x = 1, in Å | moments at x = 0 and 1, in μB | Bader charges likewise", "nearest_atoms": ["Pd1 | 0.00 0.00 0.00 | 0.00 -0.24 0.00 | 0.76 0.00 | 0.42 -0.22", "O1 | 0.00 2.24 0.00 | 0.00 0.07 0.00 | 0.06 0.00 | -1.65 -1.71", "O2 | 0.00 -2.24 0.00 | 0.00 -0.18 0.00 | 0.06 0.00 | -1.65 -1.65", "O3 | 2.25 0.00 0.00 | 0.12 0.05 0.00 | 0.06 0.00 | -1.65 -1.69", "O4 | -2.25 0.00 0.00 | -0.12 0.05 0.00 | 0.06 0.00 | -1.65 -1.69", "O5 | 0.00 0.00 2.38 | 0.00 0.05 -0.01 | -0.01 0.00 | -1.68 -1.69", "O6 | 0.00 0.00 -2.38 | 0.00 0.05 0.01 | -0.01 0.00 | -1.68 -1.69", "Mg1 | 0.00 -4.23 0.00 | 0.00 -0.08 0.00 | 0.00 0.00 | 1.74 1.73", "Mg2 | 4.23 0.00 0.00 | 0.05 0.01 0.00 | 0.00 0.00 | 1.74 1.73", "Mg3 | -4.23 0.00 0.00 | -0.05 0.01 0.00 | 0.00 0.00 | 1.74 1.73"]}, "curves_in_HSE06": {"columns": "x | Q in u½Å | the cell's energy in eV above its own minimum, of Pd_Mg(-1) | of Pd_Mg(-2). Brackets mark a point that the curve leaves out, as one charge's electrons are changing their state there or before it, and a dash one that wasn't obtained.", "points": ["-1.38 | -4.11 | 2.645 | (4.816)", "-1.05 | -3.14 | 1.431 | (3.571)", "-0.71 | -2.13 | 0.620 | (2.571)", "-0.36 | -1.07 | 0.149 | 1.688", "0.00 | 0.00 | 0.000 | 0.942", "0.25 | 0.75 | 0.069 | 0.542", "0.50 | 1.49 | 0.273 | 0.247", "0.75 | 2.24 | 0.600 | 0.063", "1.00 | 2.99 | 1.041 | 0.000", "1.38 | 4.11 | 1.924 | 0.150", "1.74 | 5.21 | 3.087 | 0.612", "2.11 | 6.31 | 4.568 | 1.411", "2.49 | 7.44 | 6.433 | 2.611"]}, "host_crystal": {"primitive_cell_Å": ["2.1019 -2.1019 0.0000", "-2.1019 0.0000 -2.1019", "2.1019 2.1019 0.0000"], "supercell_matrix": [[1, 4, 5], [-1, -2, 3], [3, -2, -1]], "nearest_image_Å": 12.6, "means_over_directions_in_r²SCAN": {"optical_permittivity": 3.01, "static_permittivity": 9.8, "mean_longitudinal_optical_phonon_meV": 89}, "masses_of_one_band_and_valley_in_HSE06": {"electron": {"density_of_states": 0.36, "harmonic_mean": 0.36}, "hole": {"density_of_states": 2.3, "harmonic_mean": 0.86}}}, "run_times": ["HSE06 relaxation and search for lower electronic states in our DFT code, 3 runs (160 atoms): 22 to 40 s each on one H100.", "HSE06 in our DFT code: both charges' relaxations, the points of both curves, and the searches for lower electronic states (160 atoms): 189 s on one H100.", "HSE06 relaxation of the perfect supercell, and band edges in the primitive cell, in our DFT code (160 atoms): 14 s on one H200.", "HSE06 electron–phonon couplings with the band edges in our DFT code (160 atoms): 131 s on one H100.", "DD-r²SCAN in our DFT code: both charges' relaxations, the points of both curves, and the searches for lower electronic states (160 atoms): 236 s on one H100.", "DD-r²SCAN relaxation of the perfect supercell, and band edges in the primitive cell, in our DFT code (160 atoms): 20 s on one H200.", "HISS in our DFT code: both charges' relaxations, the points of both curves, and the searches for lower electronic states (160 atoms): 231 s on one H100.", "HISS relaxation of the perfect supercell, and band edges in the primitive cell, in our DFT code (160 atoms): 35 s on one H200.", "r²SCAN in our DFT code: both charges' relaxations, the points of both curves, and the searches for lower electronic states (160 atoms): 953 s on 32 vCPUs (AMD EPYC 9755).", "r²SCAN relaxation of the perfect supercell, and band edges in the primitive cell, in our DFT code (160 atoms): 13 s on 32 vCPUs (AMD EPYC)."]}